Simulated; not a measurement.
{"formula": "InSbO4", "space_group": "P2_1/c", "property": "Seebeck coefficient against doping and temperature", "of": {"carriers": "electrons"}, "method": {"name": "Boltzmann equation at a constant relaxation time, on HSE06's bands with spin–orbit coupling, as our own script fitted them to its levels and r²SCAN's", "program": "The DFT code and BoltzTraP2 26.3.1", "known_error": "In our only tests with gaps over 1 eV in r²SCAN, on three oxides and TiCoSb, whose gaps reach 2.2 eV, it fell short of all 14 measured coefficients, typically by a third."}, "notes": ["BoltzTraP2 interpolated the bands from 203 k-points that symmetry leaves distinct, and misses further points near the edges by about 1 meV.", "Each mass is that of one parabolic band with as many electrons and the same conductivity or Seebeck coefficient.", "The values without an axis are for grains of all orientations side by side. In so low a symmetry the axes are the conductivity's principal ones, which are found anew at each doping and temperature.", "While one sign of carrier conducts, the coefficient depends on how the relaxation time changes with energy, and not on its length. The second set of values has scattering in proportion to the density of states, which in doped crystals missed measurements by more, nearly always falling short, and sometimes had the wrong sign.", "The highest power factor is sought among the dopings of 10¹⁷ to 10²¹ per cm³ that give the coefficient the carriers' own sign, and leave the Fermi level within 0.5 eV of the gap.", "Doping only moves the Fermi level in the static crystal's bands, which is crude at 10²¹ per cm³. Phonon drag and polarons are left out, and whether the crystal can be so doped or so heated isn't calculated.", "The remaining notes are on the crystal's structure and ground state.", "The gap of an oxide of Zn, Cd, In or tetravalent Sn in r²SCAN is often half the real one."], "caution": "Some of these results are doubtful; see the notes after them.", "values": {"net_doping_per_cm3": [1e+18, 1e+19, 1e+20, 1e+21], "seebeck_coefficient_microvolt_per_K": {"300 K": [-316, -137, -36, null], "600 K": [-405, -214, -70, null], "900 K": [-458, -264, -101, null]}, "seebeck_coefficient_with_scattering_by_density_of_states_microvolt_per_K": {"300 K": [-268, -101, -20, null], "600 K": [-356, -170, -41, null], "900 K": [-408, -216, -64, null]}, "seebeck_coefficient_by_axis_microvolt_per_K": {"best conducting": {"300 K": [-316, -138, -36, null], "600 K": [-405, -214, -70, null], "900 K": [-459, -264, -101, null]}, "second": {"300 K": [-316, -137, -36, null], "600 K": [-405, -214, -70, null], "900 K": [-458, -264, -102, null]}, "third": {"300 K": [-316, -137, -36, null], "600 K": [-405, -214, -70, null], "900 K": [-458, -264, -101, null]}}, "conductivity_over_relaxation_time_1e18_per_ohm_m_s": {"300 K": [0.11, 1.1, 10, null], "600 K": [0.11, 1.1, 9.9, null], "900 K": [0.11, 1.0, 9.7, null]}, "conductivity_over_relaxation_time_by_axis_1e18_per_ohm_m_s": {"best conducting": {"300 K": [0.13, 1.3, 12, null], "600 K": [0.12, 1.2, 11, null], "900 K": [0.12, 1.2, 11, null]}, "second": {"300 K": [0.1, 1.0, 9.4, null], "600 K": [0.1, 1.0, 9.3, null], "900 K": [0.099, 0.98, 9.1, null]}, "third": {"300 K": [0.1, 1.0, 9.1, null], "600 K": [0.098, 0.97, 9.0, null], "900 K": [0.095, 0.95, 8.8, null]}}, "fermi_level_above_the_conduction_band_bottom_eV": {"300 K": [-0.03, 0.06, 0.3, null], "600 K": [-0.11, 0.02, 0.29, null], "900 K": [-0.22, -0.03, 0.27, null]}, "conductivity_mass_in_electron_masses": {"300 K": [0.25, 0.26, 0.28, null], "600 K": [0.26, 0.26, 0.29, null], "900 K": [0.27, 0.27, 0.29, null]}, "seebeck_mass_in_electron_masses": {"300 K": [0.25, 0.25, 0.26, null], "600 K": [0.25, 0.25, 0.26, null], "900 K": [0.25, 0.26, 0.26, null]}, "highest_power_factor_over_relaxation_time_1e10_W_per_m_K2_s": {"300 K": 2.1, "600 K": 5.7, "900 K": 10}, "doping_at_that_power_factor_per_cm3": {"300 K": 1e+19, "600 K": 3e+19, "900 K": 6e+19}, "seebeck_coefficient_at_that_power_factor_microvolt_per_K": {"300 K": -132, "600 K": -134, "900 K": -133}, "gap_of_these_bands_eV": 2.75}, "structure": {"cell": {"a": 5.754, "b": 4.802, "c": 5.691, "beta": 111.22}, "sites": [["In", "2a", 0, 0, 0], ["Sb", "2d", 0.5, 0, 0.5], ["O", "4e", 0.1712, 0.1714, 0.3686], ["O", "4e", 0.3631, 0.7141, 0.6737]], "relaxed_in": "r²SCAN", "starting_structure": "a calculated one from the Alexandria database"}, "ground_state": {"method": "r²SCAN", "program": "dft", "energy_above_hull_meV_per_atom": 0, "magnetic_order": "none"}, "notes_on_the_results": {"notes": ["The bands are r²SCAN's, corrected by a fit to HSE06's own levels at 66 k-points. Near the edges the fit misses a point that is left out of it by about 10 meV, on average.", "The bands have a gap of 2.75 eV, against a gap of 1.68 eV in r²SCAN with spin–orbit coupling.", "Within 0.3 eV of their bottom, the conduction bands have minima at Γ (one valley).", "A null Seebeck coefficient at one doping is where the Fermi level would lie over 0.5 eV beyond the gap, which wasn't calculated."]}, "run_times": {"this_property": ["r²SCAN+SOC single point with band energies, 5 runs (12 atoms, 64 k-points): from 7 s (bands at 11 k-points) to 28 s (bands at 96 k-points) on 16 vCPUs, summing to 70 s.", "Gaussian-process model of a hybrid's correction to the bands, 4 runs: 1 to 2 s each on 4 vCPUs (AMD EPYC), summing to 6 s.", "HSE06+SOC single point with band energies, 3 runs (12 atoms, 24 k-points, light settings): from 47 s to 50 s (both of those: bands at 17 k-points) on 16 vCPUs (AMD EPYC), summing to 2.4 min.", "BoltzTraP2, band interpolation and Boltzmann transport (12 atoms, 9 bands, 203 irreducible k-points): 5 s on 4 vCPUs (AMD EPYC).", "BoltzTraP2, band interpolation and search for valleys (12 atoms, 9 bands, 203 irreducible k-points): 2 s on 4 vCPUs (AMD EPYC).", "Together these used 58 vCPU-minutes."]}}